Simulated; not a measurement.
{"formula": "RbMnBr2F", "space_group": "P4/mmm", "property": "effective masses", "method": {"name": "r²SCAN+U+rVV10 without spin–orbit coupling or phonons, as the bare bands' conductivity masses, averaged over each edge's carriers at 300 K", "program": "The DFT code and BoltzTraP2 26.3.1"}, "notes": ["A carrier's mass is the harmonic mean over directions.", "The distance to the next band is the least at one k-point, among the states within 0.1 eV of the edge.", "The moments are held in their order, which a real crystal may have lost at 300 K. Another order, even of nearly the same energy, can halve or double a heavy mass.", "These masses can depend strongly on the U, and with the same U two codes differed by a quarter in one of our tests. Real carriers in such a crystal may hop as small polarons, which are left out.", "The remaining notes are on the crystal's structure and ground state.", "In our tests on five chlorides and bromides, the gap in r²SCAN with a U was up to 1.5 eV too narrow. We have tested no fluoride, whose gap may be several eV too narrow.", "r²SCAN+U+rVV10 can choose the wrong magnetic order, or give one to a crystal that really has none."], "caution": "Some of these results are doubtful; see the notes after them.", "values": {"electron_mass_mₑ": 0.38, "electron_masses_by_direction_mₑ": {"in the ab plane": 0.32, "along c": 0.6}, "electron_density_of_states_mass_mₑ": 0.39, "effective_density_of_conduction_states_at_300_K_per_cm3": 6.1e+18, "distance_to_the_next_conduction_band_of_its_spin_eV": 0.44, "hole_mass_mₑ": 4.8, "hole_masses_by_direction_mₑ": {"in the ab plane": 7.0, "along c": 3.0}, "hole_density_of_states_mass_mₑ": 14, "effective_density_of_valence_states_at_300_K_per_cm3": 1.4e+21, "distance_to_the_next_valence_band_of_its_spin_eV": 0.06}, "structure": {"cell": {"a": 5.514, "c": 4.084}, "sites": [["Rb", "1a", 0, 0, 0], ["Mn", "1d", 0.5, 0.5, 0.5], ["Br", "2e", 0, 0.5, 0.5], ["F", "1c", 0.5, 0.5, 0]], "relaxed_in": "r²SCAN+U+rVV10 (U = 1.7 eV on Mn)", "starting_structure": "a calculated one from the Alexandria database"}, "ground_state": {"method": "r²SCAN+U+rVV10", "program": "dft", "energy_above_hull_meV_per_atom": 25, "magnetic_order": "antiferromagnetic"}, "notes_on_the_results": {"notes": ["The magnetic cell is twice as large as the crystal's primitive cell. That folds the bands, so the next band can be the same one, brought from another wavevector."], "on_the_method": {"known_error": "We have no test on magnets or on bands as narrow as its holes', whose masses depend strongly on the functional and the U, and whose real carriers often hop as small polarons."}}, "run_times": {"this_property": ["r²SCAN+U+rVV10 single point with band energies, 6 runs (10 atoms, 192 k-points, spin-polarised): from 12 s (bands at 30 k-points) to 30 s (bands at 320 k-points) on 16 vCPUs (Intel Xeon), summing to 2.2 min.", "r²SCAN+U+rVV10 single point with band energies (10 atoms, 192 k-points, bands at 1 k-point, spin-polarised): 21 s on 4 vCPUs (Intel Xeon).", "BoltzTraP2, band interpolation and Boltzmann transport (10 atoms, 10 bands, 466 irreducible k-points): 21 s on 4 vCPUs (AMD EPYC).", "Together these used 38 vCPU-minutes."]}}